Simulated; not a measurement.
{"what": "The passage of one Ti atom through monolayer 1H-MoS₂ with one Mo vacancy.", "series": ["Metals through monolayer 1H-MoS₂ with one Mo vacancy (the metal changes)", "Ti through openings in monolayer 1H-MoS₂ (the opening changes)", "Ti through sheets with one metal vacancy (the sheet changes)"], "method": "Plane-wave PAW DFT in our DFT code, with a smooth cutoff about 450 eV, Gaussian smearing of 0.01 eV, a dipole correction and a search for lower electronic states at each minimum and top. Structures, and every value that names no other method, are from r²SCAN+rVV10 on Γ alone, at its own lattice constant. The values of HSE06+rVV10, rev-vdW-DF2, RPBE are single points at those structures, and not their own minima or saddles. HSE06's rVV10 has our DFT code's own fitted damping. RPBE has no dispersion. Each value under energies includes the change that r²SCAN+rVV10 gave on a Γ-centred 3×3 k-mesh. The periodic cell is neutral, with one guest, and the sheet free-standing, with no substrate, metal film or field. Energies are static, with no zero-point or thermal terms, and with collinear spin and no spin–orbit coupling.", "search": "The learned potential PET-MAD-S 1.6 proposed the structures: it dropped the atom on up to ten spots of each face (or of one, where they're alike) and put it at 16 random places in the sheet, all within 2.4 Å of the defect's middle. The minima and tops given here were then relaxed in r²SCAN+rVV10, with every atom free and the cell fixed, the tops by a climbing elastic band. The atom was also dropped into the widest channel in r²SCAN+rVV10 itself. The path is the lowest over all those hops, which may be joined through copies by symmetry. Hops that looked far lower than the highest weren't climbed. No path was tried on which the atom stays behind in place of one of the sheet's, so a lower route may exist.", "lab_check": "The barriers are unchecked, as we found no measured one for a metal's passage through a known opening. Against related measurements, mostly on supported sheets or bulk crystals, r²SCAN+rVV10 missed two of our marks. Taking a top under the free atom's energy plus 0.3 eV as passable, it gave 4 of 5 reported outcomes (3 of them inferred with DFT's help), but not the only one that was blocked, Au at bilayer silica. For K on graphene it gave a binding 46% (0.46 eV) stronger, and a height just over 7% lower, than those on graphite, against marks of 25% and 7%. It met our marks on 6 bond lengths in graphene's holes (1.2% off on average; 4 are EXAFS fits of N-doped carbon powders) and on adatoms' sites and magnetism (5 of 6 right, but not Co's site).", "known_errors": "The search can miss a lower path or minimum. A second one, with other random starts and twice the effort, moved 5 of 58 random cases' barriers by over 0.1 eV: one down by 0.4 eV (53%), and four up by 8 to 14%. Another learned potential led DFT to a barrier over 0.1 eV lower in 2 of 27 (by 4 to 5%), and to such a deeper minimum in 1 of 28 (by 7% of its binding). Cells about twice as large moved 10 barriers by 0.05 eV on average (1.5% of their mean, but 45% of the smallest), and their binding energies by up to 7%, though the cases that depend most on the k-mesh weren't among them. In 4 cases VASP, on the same structures, differed by up to 0.02 eV in the barrier (at most 8%) and up to 0.13 eV in the binding energy (29% of that one).", "definitions": "A minimum counts if the guest has pulled none of the sheet's atoms from its place and lies within 3.2 Å of the defect's axis, or else only where no other was found. A landing is the lowest such one that an atom dropped from that side relaxed into, which can lie within the sheet, or at which the proposed paths stopped at over 2.1 Å from the middle on that side, if the way from there has the same top. A barrier is the path's top over that landing, so it leaves out the energy to get away again afterwards. The binding energy is the free atom's and the empty sheet's, less that of the deepest minimum that counts, which needn't lie on the path. A height is over the sheet's middle plane, as that lies about the atom. The solid metal is hcp Ti.", "empty_sheet": {"cell": "Mo26S54", "unstrained_lattice_constant_A": 3.172, "faces_are_alike": true, "widest_straight_channel_radius_to_the_nuclei_A": 1.92, "cell_moment_muB": {"r²SCAN+rVV10": 0.0, "HSE06+rVV10": 0.0, "rev-vdW-DF2": 0.0, "RPBE": 0.0}, "highest_filled_and_lowest_empty_level_from_the_upper_vacuum_eV": {"r²SCAN+rVV10": [-5.96, -5.46], "HSE06+rVV10": [-6.27, -5.38]}, "about": "This is the lowest form that was found from starts near the plain cut. One whose atoms have hopped to other sites could be lower.", "largest_move_as_the_opening_relaxed_A": 0.09}, "free_atom_moment_muB": {"r²SCAN+rVV10": 4.0, "HSE06+rVV10": 2.0, "rev-vdW-DF2": 3.47, "RPBE": 3.67}, "outcome": "From above the atom relaxes as far as it does from below, so no barrier was found on the way in. What holds it back is the depth of its minimum. In r²SCAN+rVV10 the opening holds the atom 10.2 eV more tightly than the perfect sheet does, so getting away costs more than passing.", "energies": {"barrier_from_above_eV": {"r²SCAN+rVV10": 0.0}, "binding_energy_eV": {"r²SCAN+rVV10": 12.65, "HSE06+rVV10": 13.05, "rev-vdW-DF2": 12.6, "RPBE": 11.7}, "deepest_minimum_over_the_solid_metal_eV": {"r²SCAN+rVV10": -7.77}, "deepest_minimum_over_an_adatom_on_the_perfect_sheet_eV": {"r²SCAN+rVV10": -10.2, "HSE06+rVV10": -10.83, "rev-vdW-DF2": -9.88, "RPBE": -9.62}}, "agreement": {"binding_energy": "The 4 functionals span 1.35 eV (11% of r²SCAN+rVV10's value), and agree on the sign."}, "landing_from_above": {"height_A": -0.0, "nearest_neighbours_A": {"S": [2.41, 2.41, 2.41, 2.41, 2.42, 2.43], "Mo": [3.19, 3.19, 3.21, 3.21, 3.24, 3.24]}, "guest_hirshfeld_moment_muB": 0.0, "guest_bader_charge_e": 1.69, "largest_move_of_a_sheet_atom_A": 0.07, "cell_moment_muB": {"r²SCAN+rVV10": 0.0, "HSE06+rVV10": 0.0, "rev-vdW-DF2": 0.0, "RPBE": 0.0}, "highest_filled_and_lowest_empty_level_from_the_upper_vacuum_eV": {"r²SCAN+rVV10": [-6.05, -5.76], "HSE06+rVV10": [-6.31, -5.63]}}, "structures": {"about": "Cartesian positions in Å, from r²SCAN+rVV10, of the guest and of 24 of the sheet's atoms about its way.", "cell": [[14.276, 8.242, 0.0], [-14.276, 8.242, 0.0], [0.0, 0.0, 17.0]], "empty": ["Mo 3.17 -0.05 0.00", "S 4.79 -0.93 1.55", "S 4.79 -0.93 -1.55", "S -3.13 1.81 1.54", "S -3.13 1.81 -1.54", "S 1.66 -0.96 1.57", "S 1.66 -0.96 -1.57", "Mo -1.54 2.77 0.00", "S 0.00 1.92 1.57", "S 0.00 1.92 -1.57", "Mo 1.54 2.77 0.00", "S 3.13 1.81 1.55", "S 3.13 1.81 -1.55", "Mo -1.63 -2.72 0.00", "S 0.00 -3.61 1.55", "S 0.00 -3.61 -1.55", "Mo 1.63 -2.72 0.00", "S 3.20 -3.68 1.55", "S 3.20 -3.68 -1.55", "S -3.20 -3.68 1.55", "S -3.20 -3.68 -1.55", "Mo -3.17 -0.05 0.00", "S -1.66 -0.96 1.57", "S -1.66 -0.96 -1.57"], "landing_from_above": ["Ti 0.00 -0.02 0.00", "Mo 3.21 -0.03 0.00", "S 4.79 -0.93 1.56", "S 4.79 -0.93 -1.56", "S -3.16 1.83 1.55", "S -3.16 1.83 -1.55", "S 1.62 -0.93 1.53", "S 1.62 -0.93 -1.54", "Mo -1.59 2.80 0.00", "S 0.00 1.87 1.53", "S 0.00 1.87 -1.53", "Mo 1.59 2.80 0.00", "S 3.16 1.83 1.55", "S 3.16 1.83 -1.55", "Mo -1.60 -2.77 0.00", "S 0.00 -3.66 1.56", "S 0.00 -3.66 -1.56", "Mo 1.60 -2.77 0.00", "S 3.19 -3.68 1.56", "S 3.19 -3.68 -1.56", "S -3.19 -3.68 1.56", "S -3.19 -3.68 -1.56", "Mo -3.21 -0.03 0.00", "S -1.62 -0.93 1.53", "S -1.62 -0.93 -1.54"]}, "run_times": ["relaxation with r²SCAN+rVV10 in our DFT code (3 atoms): 6 s on 8 vCPUs (AMD EPYC).", "starting structures, relaxed by the learned potential PET-MAD-S 1.6 (80 atoms): 63 s on 4 vCPUs (AMD EPYC).", "r²SCAN+rVV10 relaxations in our DFT code, with searches for lower electronic states, 24 runs (80 to 81 atoms): 99 to 829 s each on 16 vCPUs (AMD EPYC).", "a search for resting places and paths, by the learned potential PET-MAD-S 1.6 (81 atoms): 189 s on 8 vCPUs (AMD EPYC).", "single points in our DFT code, with searches for lower electronic states, by r²SCAN+rVV10, rev-vdW-DF2, RPBE, 3 runs (1 to 81 atoms): 459 to 1,126 s each on 16 vCPUs (AMD EPYC).", "HSE06+rVV10 single point in our DFT code, started from r²SCAN+rVV10's, with searches for lower electronic states, 2 runs (80 to 81 atoms): 47 to 50 s each on one H200.", "HSE06+rVV10 single point in our DFT code, started from r²SCAN+rVV10's, with searches for lower electronic states (1 atoms): 15 s on one H100.", "r²SCAN+rVV10 single points of the free atom in our DFT code, from 2 starts of its spin, with searches for lower electronic states (1 atoms): 104 s on 8 vCPUs (AMD EPYC).", "rev-vdW-DF2 single points of the free atom in our DFT code, from 2 starts of its spin, with searches for lower electronic states (1 atoms): 72 s on 8 vCPUs (AMD EPYC).", "RPBE single points of the free atom in our DFT code, from 2 starts of its spin, with searches for lower electronic states (1 atoms): 42 s on 8 vCPUs (AMD EPYC).", "HSE06+rVV10 single points of the free atom in our DFT code, from 2 starts of its spin, with searches for lower electronic states (1 atoms): 213 s on 8 vCPUs (AMD EPYC).", "r²SCAN+rVV10 relaxation of the solid metal in our DFT code (2 atoms): 10 s on 8 vCPUs (AMD EPYC)."]}